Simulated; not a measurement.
{"formula": "C3H8N4O2", "space_group": "P2_1/c", "property": "effective masses", "method": {"name": "r²SCAN+rVV10 without spin–orbit coupling or phonons, as the bare bands' conductivity masses, averaged over each edge's carriers at 300 K", "program": "The DFT code and BoltzTraP2 26.3.1"}, "notes": ["A carrier's mass is the harmonic mean over directions.", "The distance to the next band is the least at one k-point, among the states within 0.1 eV of the edge.", "Coordinates of k are in the reciprocal axes of the conventional cell.", "The remaining notes are on the crystal's structure and ground state.", "In a crystal of molecules, the gap in r²SCAN+rVV10 was typically 35 to 45% narrower than by G₀W₀ in our tests."], "caution": "The crystal's structure or ground state is in some doubt; see the notes after the results.", "structure": {"cell": {"a": 4.004, "b": 15.74, "c": 9.497, "beta": 108.57}, "sites": [["C", "4e", 0.1683, 0.0988, 0.399], ["C", "4e", 0.2491, 0.0716, 0.2596], ["C", "4e", 0.2129, 0.6241, 0.4625], ["H", "4e", 0.1006, 0.2224, 0.1526], ["H", "4e", 0.0327, 0.1599, 0.3826], ["H", "4e", 0.0037, 0.0518, 0.4295], ["H", "4e", 0.1904, 0.5046, 0.3886], ["H", "4e", 0.2233, 0.7462, 0.5163], ["H", "4e", 0.3836, 0.0104, 0.2767], ["H", "4e", 0.4248, 0.1173, 0.2329], ["H", "4e", 0.4125, 0.1057, 0.4917], ["O", "4e", 0.0593, 0.121, 0.7243], ["O", "4e", 0.426, 0.225, 0.8067], ["N", "4e", 0.0618, 0.5617, 0.3697], ["N", "4e", 0.088, 0.7027, 0.4421], ["N", "4e", 0.327, 0.1499, 0.8178], ["N", "4e", 0.4973, 0.0972, 0.9251]], "relaxed_in": "r²SCAN+rVV10", "starting_structure": "a measured one from the Crystallography Open Database"}, "values": {"electron_mass_mₑ": 7.8, "electron_masses_by_direction_mₑ": {"along b": 5.8, "at 30° from [101]": 6.3, "at 16° from [10−1]": 19}, "electron_density_of_states_mass_mₑ": 9.2, "effective_density_of_conduction_states_at_300_K_per_cm3": 7e+20, "conduction_bottom_at": "near k = (0.46, 0, −0.67)", "distance_to_the_next_conduction_band_eV": 0.0, "hole_mass_mₑ": 4.1, "hole_masses_by_direction_mₑ": {"at 28° from [101]": 2.5, "at 18° from [10−1]": 3.5, "along b": 26}, "hole_density_of_states_mass_mₑ": 5.7, "effective_density_of_valence_states_at_300_K_per_cm3": 3.4e+20, "valence_top_at": "near k = (0.49, 0.08, −0.55)", "distance_to_the_next_valence_band_eV": 0.0}, "ground_state": {"method": "r²SCAN+rVV10", "program": "dft", "energy_above_hull_meV_per_atom": 324, "magnetic_order": "none"}, "notes_on_the_results": {"notes": ["The remaining notes are on the crystal's structure and ground state.", "Its volume ends 8% smaller and its cell's a ends 7% shorter than in the measured structure from which it began. The calculation leaves out thermal and zero-point expansion."], "on_the_method": {"known_error": "We have no test on crystals of molecules or on bands as narrow as its electrons' and holes', whose masses depend strongly on the functional, and whose real carriers often hop as small polarons."}}, "run_times": {"this_property": ["r²SCAN+rVV10 single point with band energies, 6 runs (68 atoms, 16 k-points): from 13 s (bands at 2 k-points) to 1.7 min (bands at 320 k-points) on 16 vCPUs (Intel Xeon), summing to 5.8 min.", "BoltzTraP2, band interpolation and Boltzmann transport (68 atoms, 8 bands, 466 irreducible k-points): 5 s on 4 vCPUs (AMD EPYC).", "Together these used 93 vCPU-minutes."]}}